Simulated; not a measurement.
{"material": "Au(111) on Y₂Si₂O₇(110) (thortveitite structure)", "family": "metal films on oxides and halides", "design": {"metal": "Au(111)", "substrate": "Y2Si2O7(110)"}, "interface": "Au(111) on Y₂Si₂O₇(110) (thortveitite structure)", "metal_structure": "fcc", "model": "A clean film on a clean face, at 0 K. It is strained to a common cell with at least six of its atoms to a layer, and never to a smaller one or a multiple of that, even where the two lattices match, so it usually meets the face at many different sites. The work of adhesion is the work to part them, or twice the metal's surface energy if that is less. The contact angle follows from it by the Young–Dupré equation.", "method": "r²SCAN+rVV10 with PAW at 450 eV, in the DFT code. The learned potential PET-MAD searched for the face's reconstruction and the film's placing, and DFT relaxed the lowest that it found, with the ceramic's lower half held and the film's outer layers rigid. There is no dipole correction. Each material's crystal and surface energy, and an insulator's band edges, were calculated once beforehand, and aren't among this design's timed runs.", "check_against_measurements": {"summary": "The work of adhesion was compared with published wetting, mostly read at second hand (Harding 1970, Ogino 1973, Li 1992, Gladkikh 2015, and others). Nearly all is of liquid drops, whose works were divided by 0.78, the median ratio of the liquids' measured tensions to the calculated surface energies. On 46 pairs, changes were 0.73 J/m² off, against 0.84 for predicting none, but changes of substrate alone were no better than predicting none, and Fe, Co and Ni on silica came out about 1 J/m² too low. So the least change is supported only for a change of metal. A single contact angle, fitted to all pairs, does better, at 0.60. Pairs that reacted in the laboratory were left out, though some are allowed here, such as Ti on MgO. The angle was not scored, and the height and the barrier are unchecked. Three pairs that were found later, on Y₂O₃ and BaTiO₃, were missed by 0.4 to 0.6 J/m², and leave those figures nearly as they are. Only 16 of the listed crystals were compared, so the rest are unchecked, as are films of Sb, Bi and compounds.", "properties": {"work of adhesion": {"bar": "missed, with an error in a change of 0.73 J/m² where at most 0.45 was allowed, and 73% of signs right where 80% were needed", "least_change_taken_as_resolved": "0.8 J/m²"}}, "failed": {"a work of adhesion's change between two substrates": "an error in a change of 0.68 J/m², against a bar of 0.45 and 0.60 for predicting no change"}}, "work_of_adhesion_J_per_m2": 0.69, "work_to_part_J_per_m2": 0.69, "work_to_part_before_sides_relax_J_per_m2": 0.75, "work_to_part_by_PET_MAD_J_per_m2": 0.3, "given_back_as_sides_relax_J_per_m2": {"film": 0.01, "ceramic": 0.05}, "contact_angle_degrees": 116, "metal_surface_energy_J_per_m2": 1.22, "ceramic_surface_energy_mean_of_both_faces_J_per_m2": 1.31, "first_layer_above_highest_ceramic_atom_angstrom": 2.42, "first_layer_to_nearest_ceramic_atom": {"Au–O": {"least_angstrom": 2.48, "mean_angstrom": 3.01, "film_atoms": 11, "film_atoms_near_the_least": 3, "near_means_within_angstrom": 0.35}, "Au–Y": {"least_angstrom": 3.16, "mean_angstrom": 3.57, "film_atoms": 11, "film_atoms_near_the_least": 7, "near_means_within_angstrom": 0.35}, "Au–Si": {"least_angstrom": 3.49, "mean_angstrom": 4.04, "film_atoms": 11, "film_atoms_near_the_least": 4, "near_means_within_angstrom": 0.35}}, "in_the_top_angstrom_of_a_cell_of_the_bare_face": "2 O, 1 Y and 1 Si", "area_angstrom2": 79.3, "film_principal_strains": [0.055, -0.0612], "angle_as_laid_between_film_shortest_in_plane_bond_and_face_shortest_repeat_degrees": 32.7, "k_mesh": [5, 2, 1], "electron_barrier_with_HSE06_edges_eV": 3.51, "ceramic_HSE06_gap_on_its_mesh_eV": 6.62, "barrier_range_over_the_middle_atoms_eV": 0.41, "barrier_definition": "The bulk's HSE06 conduction edge, lined up on the electrostatic potential at the slab's middle atoms, less the slab's r²SCAN+rVV10 Fermi level. The range is the span of those atoms' line-ups. That span is between single sites of a thin, relaxed slab, and isn't the mean's error. In 173 test designs the innermost atoms alone moved the mean by at most about 0.25 eV.", "bulk_HSE06_and_r2SCAN_edges_seconds_on_16_CPUs": 20, "crystals": ["Y₂Si₂O₇ is indexed in C2/m, with a = 6.875 Å, b = 8.963 Å, c = 4.717 Å, β = 101.7°, as DFT relaxed it. It started from the Crystallography Open Database's entry 2013549, which PET-MAD relaxed first."], "structure_relaxed_by_PET_MAD": {"cell_angstrom": [[4.717, 0.0, 0.0], [-2.098, 16.814, 0.0], [0.0, 0.0, 30.383]], "elements": ["O", "O", "O", "O", "O", "O", "Y", "Y", "Y", "Si", "Si", "Si", "O", "O", "O", "O", "O", "O", "O", "O", "O", "Si", "Si", "Si", "Y", "Y", "Y", "O", "O", "O", "O", "O", "O", "O", "O", "O", "O", "O", "O", "Y", "Y", "Y", "Si", "Si", "Si", "O", "O", "O", "O", "O", "O", "O", "O", "O", "Si", "Si", "Si", "Y", "Y", "Y", "O", "O", "O", "O", "O", "O", "Au", "Au", "Au", "Au", "Au", "Au", "Au", "Au", "Au", "Au", "Au", "Au", "Au", "Au", "Au", "Au", "Au", "Au", "Au", "Au", "Au", "Au", "Au", "Au", "Au", "Au", "Au", "Au", "Au", "Au", "Au", "Au", "Au", "Au", "Au", "Au", "Au", "Au", "Au", "Au", "Au", "Au", "Au", "Au"], "positions_angstrom": [[1.794, 3.027, 5.726], [1.095, 8.632, 5.726], [0.396, 14.237, 5.726], [0.268, 0.73, 5.5], [-0.432, 6.335, 5.5], [-1.131, 11.94, 5.5], [2.766, 4.925, 6.073], [2.067, 10.529, 6.073], [1.368, 16.134, 6.073], [1.117, 1.747, 6.428], [0.417, 7.352, 6.428], [-0.282, 12.956, 6.428], [2.238, 0.748, 7.148], [1.538, 6.352, 7.148], [0.839, 11.957, 7.148], [0.198, 2.3, 7.691], [-0.501, 7.905, 7.691], [-1.2, 13.51, 7.691], [3.421, 4.511, 8.093], [2.722, 10.116, 8.093], [2.022, 15.721, 8.093], [4.29, 3.315, 8.805], [3.591, 8.92, 8.805], [2.891, 14.525, 8.805], [2.632, 0.303, 9.303], [1.932, 5.908, 9.303], [1.233, 11.512, 9.303], [0.745, 4.018, 9.692], [0.046, 9.622, 9.692], [-0.653, 15.227, 9.692], [3.341, 2.366, 9.723], [2.642, 7.97, 9.723], [1.942, 13.575, 9.723], [1.212, 1.018, 10.887], [0.516, 6.618, 10.889], [-0.185, 12.214, 10.853], [3.064, 5.024, 11.063], [2.362, 10.63, 11.069], [1.663, 16.229, 11.056], [1.887, 3.109, 11.399], [1.186, 8.718, 11.398], [0.474, 14.31, 11.382], [0.272, 0.107, 11.866], [-0.422, 5.712, 11.871], [-1.114, 11.325, 11.857], [0.433, 4.544, 12.636], [-0.261, 10.162, 12.633], [-0.964, 15.76, 12.628], [4.402, 1.231, 12.907], [3.724, 6.827, 12.924], [3.06, 12.491, 12.872], [2.398, 2.785, 13.561], [1.692, 8.36, 13.549], [0.976, 13.944, 13.51], [3.49, 1.716, 14.189], [2.808, 7.329, 14.196], [2.123, 12.944, 14.147], [1.126, 4.155, 14.701], [0.465, 9.768, 14.696], [-0.23, 15.336, 14.674], [4.397, 2.593, 15.2], [3.695, 8.257, 15.177], [2.95, 13.9, 15.147], [2.795, 0.44, 14.859], [2.138, 6.046, 14.889], [1.5, 11.628, 14.809], [4.574, 17.204, 17.64], [2.2, 15.702, 17.656], [4.642, 20.321, 17.667], [2.257, 18.771, 17.621], [-0.053, 23.322, 17.637], [2.298, 21.829, 17.631], [-0.025, 26.417, 17.626], [2.324, 24.872, 17.633], [0.045, 29.444, 17.68], [2.362, 27.918, 17.633], [2.449, 30.999, 17.689], [1.495, 17.267, 20.065], [3.828, 15.727, 20.11], [1.54, 20.296, 20.098], [3.87, 18.774, 20.065], [1.567, 23.354, 20.078], [3.913, 21.831, 20.113], [1.619, 26.398, 20.092], [3.946, 24.875, 20.05], [1.679, 29.459, 20.096], [-0.708, 27.93, 20.103], [-0.652, 31.0, 20.108], [3.088, 17.248, 22.516], [0.706, 15.719, 22.516], [3.136, 20.305, 22.516], [0.754, 18.776, 22.516], [3.183, 23.362, 22.516], [0.801, 21.833, 22.516], [3.23, 26.419, 22.516], [0.848, 24.89, 22.516], [3.278, 29.476, 22.516], [0.896, 27.948, 22.516], [0.943, 31.005, 22.516], [4.661, 17.248, 24.883], [2.279, 15.719, 24.883], [4.708, 20.305, 24.883], [2.326, 18.776, 24.883], [0.039, 23.362, 24.883], [2.373, 21.833, 24.883], [0.086, 26.419, 24.883], [2.421, 24.89, 24.883], [0.133, 29.476, 24.883], [2.468, 27.948, 24.883], [2.515, 31.005, 24.883]]}, "structure_relaxed_by_DFT": {"cell_angstrom": [[4.717, 0.0, 0.0], [-2.098, 16.814, 0.0], [0.0, 0.0, 30.383]], "elements": ["O", "O", "O", "O", "O", "O", "Y", "Y", "Y", "Si", "Si", "Si", "O", "O", "O", "O", "O", "O", "O", "O", "O", "Si", "Si", "Si", "Y", "Y", "Y", "O", "O", "O", "O", "O", "O", "O", "O", "O", "O", "O", "O", "Y", "Y", "Y", "Si", "Si", "Si", "O", "O", "O", "O", "O", "O", "O", "O", "O", "Si", "Si", "Si", "Y", "Y", "Y", "O", "O", "O", "O", "O", "O", "Au", "Au", "Au", "Au", "Au", "Au", "Au", "Au", "Au", "Au", "Au", "Au", "Au", "Au", "Au", "Au", "Au", "Au", "Au", "Au", "Au", "Au", "Au", "Au", "Au", "Au", "Au", "Au", "Au", "Au", "Au", "Au", "Au", "Au", "Au", "Au", "Au", "Au", "Au", "Au", "Au", "Au", "Au", "Au"], "positions_angstrom": [[1.794, 3.027, 5.726], [1.095, 8.632, 5.726], [0.396, 14.237, 5.726], [0.268, 0.73, 5.5], [-0.432, 6.335, 5.5], [-1.131, 11.94, 5.5], [2.766, 4.925, 6.073], [2.067, 10.529, 6.073], [1.368, 16.134, 6.073], [1.117, 1.747, 6.428], [0.417, 7.352, 6.428], [-0.282, 12.956, 6.428], [2.238, 0.748, 7.148], [1.538, 6.352, 7.148], [0.839, 11.957, 7.148], [0.198, 2.3, 7.691], [-0.501, 7.905, 7.691], [-1.2, 13.51, 7.691], [3.421, 4.511, 8.093], [2.722, 10.116, 8.093], [2.022, 15.721, 8.093], [4.29, 3.315, 8.805], [3.591, 8.92, 8.805], [2.891, 14.525, 8.805], [2.632, 0.303, 9.303], [1.932, 5.908, 9.303], [1.233, 11.512, 9.303], [0.745, 4.018, 9.692], [0.046, 9.622, 9.692], [-0.653, 15.227, 9.692], [3.341, 2.366, 9.723], [2.642, 7.97, 9.723], [1.942, 13.575, 9.723], [1.209, 1.023, 10.877], [0.512, 6.625, 10.88], [-0.194, 12.223, 10.837], [3.056, 5.029, 11.067], [2.353, 10.635, 11.075], [1.658, 16.233, 11.062], [1.889, 3.106, 11.384], [1.19, 8.714, 11.384], [0.477, 14.309, 11.365], [0.27, 0.117, 11.859], [-0.428, 5.723, 11.861], [-1.12, 11.338, 11.844], [0.43, 4.559, 12.63], [-0.26, 10.181, 12.619], [-0.962, 15.773, 12.622], [4.4, 1.251, 12.894], [3.719, 6.849, 12.911], [3.06, 12.508, 12.861], [2.384, 2.785, 13.556], [1.689, 8.369, 13.553], [0.944, 13.911, 13.5], [3.49, 1.73, 14.179], [2.816, 7.347, 14.192], [2.125, 12.958, 14.138], [1.125, 4.174, 14.68], [0.46, 9.805, 14.662], [-0.22, 15.347, 14.655], [4.4, 2.61, 15.188], [3.72, 8.267, 15.167], [2.931, 13.947, 15.124], [2.808, 0.452, 14.864], [2.159, 6.063, 14.905], [1.554, 11.634, 14.838], [4.507, 17.188, 17.575], [2.142, 15.683, 17.59], [4.574, 20.301, 17.655], [2.184, 18.751, 17.572], [-0.127, 23.297, 17.572], [2.232, 21.806, 17.601], [-0.103, 26.399, 17.609], [2.245, 24.85, 17.578], [-0.03, 29.422, 17.617], [2.285, 27.904, 17.617], [2.389, 30.981, 17.66], [1.487, 17.271, 19.969], [3.816, 15.729, 20.018], [1.53, 20.288, 20.018], [3.861, 18.763, 19.988], [1.553, 23.361, 19.984], [3.898, 21.834, 20.031], [1.606, 26.39, 20.011], [3.934, 24.863, 19.969], [1.658, 29.46, 20.011], [-0.723, 27.937, 20.025], [-0.66, 30.997, 20.016], [3.131, 17.251, 22.366], [0.748, 15.722, 22.366], [3.178, 20.308, 22.366], [0.796, 18.78, 22.366], [3.225, 23.365, 22.366], [0.843, 21.837, 22.366], [3.273, 26.422, 22.366], [0.891, 24.894, 22.366], [3.32, 29.479, 22.366], [0.938, 27.951, 22.366], [0.985, 31.008, 22.366], [4.703, 17.251, 24.733], [2.321, 15.722, 24.733], [4.75, 20.308, 24.733], [2.368, 18.78, 24.733], [0.081, 23.365, 24.733], [2.416, 21.837, 24.733], [0.128, 26.422, 24.733], [2.463, 24.894, 24.733], [0.176, 29.479, 24.733], [2.51, 27.951, 24.733], [2.558, 31.008, 24.733]]}, "run_times": ["search of a film's placings with PET-MAD (110 atoms): 71 s on 16 vCPUs (AMD EPYC).", "r²SCAN+rVV10 relaxation of a slab, 5 runs (44 to 110 atoms): 54 to 243 s each on 16 vCPUs (AMD EPYC).", "r²SCAN+rVV10 levels of a slab (110 atoms): 84 s on 16 vCPUs (AMD EPYC)."]}